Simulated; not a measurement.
{"formula": "ZnIn4", "space_group": "I4/m", "property": "plasma frequency and Fermi velocity", "method": {"name": "r²SCAN", "program": "The DFT code and BoltzTraP2 26.3.1", "known_error": "In our tests on 28 metals, its plasma frequencies missed the measured ones by 13% in the median and were mostly too high, most of all in the magnets Fe and FeSn, at 1.7 and 2.6 times the measured."}, "notes": ["BoltzTraP2 interpolated the bands from 1760 irreducible k-points. The sums over the Fermi surface are at 300 K, without spin–orbit coupling. The plasma frequency is Drude's, unscreened. All electrons are taken to have one mean free path λ, which isn't calculated. Correlations that make electrons heavier are left out."], "structure": {"cell": {"a": 7.384, "c": 4.396}, "sites": [["Zn", "2a", 0, 0, 0], ["In", "8h", 0.21, 0.4038, 0]], "relaxed_in": "r²SCAN", "starting_structure": "a calculated one from the Alexandria database"}, "values": {"plasma_frequency_eV": 10.16, "rms_fermi_velocity_1e5_m_per_s": 15.5, "resistivity_times_mean_free_path_1e-16_ohm_m2": 7.71, "lowest_plasma_frequency_eV": 10.05, "highest_plasma_frequency_eV": 10.21, "resistivity_times_mean_free_path_along_best_axis_1e-16_ohm_m2": 7.68, "resistivity_times_mean_free_path_along_worst_axis_1e-16_ohm_m2": 7.73}, "ground_state": {"method": "r²SCAN", "program": "dft", "energy_above_hull_meV_per_atom": 83, "magnetic_order": "none"}, "notes_on_the_results": {"notes": ["The plasma frequency is 10.21 eV in the ab plane and 10.05 along c, with a root mean square of 10.16. On their own k-mesh, these sums have 0.39 states per eV and atom at the Fermi level.", "The resistivity times λ is 7.73 × 10⁻¹⁶ Ω m² in the ab plane and 7.68 along c, with a harmonic mean of 7.71.", "The remaining notes are on the crystal's structure and ground state.", "Another structure of this formula, one from Alexandria in space group Fmmm, lies 21 meV per atom below the crystal."]}, "run_times": {"this_property": ["r²SCAN single point with band energies, 5 runs (5 atoms, 360 k-points): from 14 s to 33 s (both of those: bands at 320 k-points) on 4 vCPUs (Intel Xeon), summing to 2.0 min.", "r²SCAN single point with band energies, 2 runs (5 atoms, 360 k-points): 11 s (bands at 644 k-points) and 24 s (bands at 1,760 k-points) on 16 vCPUs (Intel Xeon).", "BoltzTraP2, band interpolation and Boltzmann transport, 4 runs (5 atoms, 6 bands): from 10 s (644 irreducible k-points) to 22 s (1,760 irreducible k-points) on 4 vCPUs (Intel Xeon), summing to 58 s.", "Together these used 21 vCPU-minutes."]}}